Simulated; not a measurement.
{"formula": "Ba6O3NF2", "space_group": "C2/m", "property": "orbital make-up of the electronic states", "method": {"name": "r²SCAN, with Löwdin's projections of the states", "program": "our DFT code", "known_error": "In our tests on 61 crystals, our DFT code and VASP agreed within 0.05 eV on a centre and 1 point on a share nine times in ten, but another choice of orbitals often changes a share by 10 to 60% of itself, and typically moves a centre by 0.1 eV, or by 0.3 for an early metal's d and 0.7 for a metal's p."}, "notes": ["Our DFT code projects the states on free atoms' orbitals, made orthogonal by Löwdin's method, and our own script averages over energy, so counts and shares are approximate.", "A shell's centre is the mean energy of the middle 80% of its filled states, over all its element's atoms, and its marks are the means around their 10% and 90% points. Its count includes its share of the bonds, so a formally empty shell has one too.", "What a shell has below the lowest energy that is counted, as in the 2s bands of N, O and F, is left out, so its count can be short.", "Energies are from the Fermi level, and states are counted down to −12 eV, or −17 for Ba 5p. A shell may have gaps between its marks, so its centre is a mean and needn't be a level. Weight in a distant band can pull a mark far out, and the centre too.", "Densities of states are of both spins, and are converged to about 5%, except beside narrow peaks and in dips. Those at the Fermi level are averaged over about 0.1 eV, so beside a steep edge they take in its tail.", "The rest of the states lies in shells that aren't named, such as most elements' outer s, or in no orbital, as between the atoms. Most metals' empty p shells aren't projected on, so their neighbours' counts and shares take in part of that weight.", "The empty d shell of Ba is projected on for the shares, and not for the counts.", "The d shell of Ba is wide enough to take in part of the neighbours' states, so its weight at the Fermi level can be too high.", "These states are calculated without spin–orbit coupling, which would split Ba 5p."], "structure": {"cell": {"a": 6.829, "b": 11.854, "c": 6.844, "beta": 109.73}, "sites": [["Ba", "4i", 0.2621, 0, 0.7533], ["Ba", "8j", 0.2461, 0.3401, 0.7629], ["O", "2a", 0, 0, 0], ["O", "4g", 0, 0.3408, 0], ["N", "2d", 0, 0.5, 0.5], ["F", "4h", 0, 0.1692, 0.5]], "relaxed_in": "r²SCAN", "starting_structure": "a calculated one from the Alexandria database"}, "values": {"filled_shells": {"Ba 5p": {"electrons_per_atom": 5.9, "centre_eV": -14.2, "lower_mark_eV": -14.9, "upper_mark_eV": -13.5}, "O 2p": {"electrons_per_atom": 5.3, "centre_eV": -4.02, "lower_mark_eV": -4.2, "upper_mark_eV": -3.8}, "N 2p": {"electrons_per_atom": 4.7, "centre_eV": -1.94, "lower_mark_eV": -2.3, "upper_mark_eV": -1.8}, "F 2p": {"electrons_per_atom": 5.7, "centre_eV": -7.63, "lower_mark_eV": -7.7, "upper_mark_eV": -7.6}}, "states_at_the_fermi_level_per_eV_per_atom": 0.2, "mean_states_per_eV_per_atom_in_ranges_from_the_fermi_level": {"−1.5 to 0 eV": 0.056, "−0.3 to 0 eV": 0.17, "0 to 0.3 eV": 0.23, "0 to 1.5 eV": 0.41}, "shares_at_the_fermi_level_percent": {"Ba 5d": 94, "O 2p": 1, "N 2p": 1, "F 2p": 1, "the rest": 3}, "states_at_the_fermi_level_per_eV_per_atom_of_its_element": {"Ba 5d": 0.37, "O 2p": 0.012, "N 2p": 0.03, "F 2p": 0.008}}, "ground_state": {"method": "r²SCAN", "program": "our DFT code", "energy_above_hull_meV_per_atom": 51, "magnetic_order": "none"}, "notes_on_the_results": {"notes": ["Within 1.5 eV of the Fermi level the density of states, per eV and atom and averaged over about 0.1 eV, is highest (0.73) at +1.35 eV. Unaveraged, it is under 0.002, as in a gap or a very light band, from about −1.75 to −0.70 eV.", "The remaining notes are on the crystal's structure and ground state.", "The ground state's Fermi level lies about 0.7 eV above a gap of about 1.1 eV, with 1 electron between them for every 12 atoms."]}, "run_times": {"this_property": ["Our DFT code, r²SCAN single point with density of states, 2 runs (12 atoms, 294 k-points, 1,440-point k-mesh for the density of states): 52 to 60 s each on 16 vCPUs (AMD EPYC).", "Of these, the runs added for the analysis of the shells (methods run: r²SCAN) used 14 vCPU-minutes.", "Of these, the runs added for the analysis of the Fermi level (methods run: r²SCAN) used 16 vCPU-minutes.", "A calculation may also rest on runs that weren't added for it."]}}